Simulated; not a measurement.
{"formula": "V4GaAl3", "space_group": "C2/m", "property": "Bader charges", "method": {"name": "r²SCAN, with Bader's analysis of the density", "program": "our DFT code", "known_error": "In our tests on over 100 crystals, our DFT code's and VASP's mean charges of an element differed by 0.01 e in the median, and by about 0.3 e at most, in perchlorates, where our DFT code's match a calculation with all the electrons."}, "notes": ["Sites are numbered by element in the order of the structure's list, and are given only where an element's atoms differ by 0.05 e or more.", "A Bader charge is not an oxidation state: in a salt it's usually smaller, and in an alloy it also counts how the atoms share the space.", "Our own script averages the atoms' charges, and gives any maximum of the density on a bond between two like atoms of a non-metal or metalloid to those atoms.", "Electrons between the atoms, as in an electride, count as an atom's unless the density has a maximum there.", "The remaining notes are on the crystal's structure and ground state.", "r²SCAN can give a metal moments that are too large, or that the real one lacks, and can choose the wrong order.", "r²SCAN's large moments on V made several metals' volumes over 5% too large in our tests."], "values": {"mean_charges_e": {"V": 0.34, "Ga": -1.19, "Al": -0.06}, "charges_of_unlike_sites_e": {"V1": 0.28, "V2": 0.4, "Al1": -0.23, "Al2": 0.03}, "mean_basin_volumes_Å3": {"V": 13.2, "Ga": 19.0, "Al": 14.5}}, "structure": {"cell": {"a": 9.071, "b": 3.489, "c": 8.168, "beta": 116.79}, "sites": [["V", "4i", 0.2499, 0, 0.3743], ["V", "4i", 0.2508, 0, 0.8761], ["Ga", "2a", 0, 0, 0], ["Al", "2c", 0, 0, 0.5], ["Al", "4i", 0.4996, 0, 0.7502]], "relaxed_in": "r²SCAN", "starting_structure": "a calculated one from the Alexandria database"}, "ground_state": {"method": "r²SCAN", "program": "our DFT code", "energy_above_hull_meV_per_atom": 32, "magnetic_order": "antiferromagnetic"}, "run_times": {"this_property": ["Our DFT code, r²SCAN single point with Bader charges (8 atoms, 810 k-points, spin-polarised): 57 s on 16 vCPUs (AMD EPYC)."]}}